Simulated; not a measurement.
{"formula": "ZrGeMoO6", "space_group": "P4_2nm", "property": "magnetic ground state among collinear orders", "method": {"name": "r²SCAN+U (U = 2.7 eV on Mo)", "program": "dft", "known_error": "On oxides and halides with a U in our tests, it told rightly whether a magnet has a net moment or is an antiferromagnet in 158 of 184, missed measured ordered moments by 0.3 μB on average, and gave an order to 10 of 11 that really have none. Its competing phases and elements may have used any of our builds. Put on one zero, their energies agreed within 0.13 meV per atom in nine of ten, but about one magnetic run in fifty ended in another state."}, "notes": ["The moments are spins alone, and a site's is that within a sphere whose radius is about 0.4 of its atom's shortest bond. That holds only a third to three quarters of a 4d or 5d ion's spin.", "The gap in r²SCAN+U may be too narrow, but a U on Mo or W can also open a gap in a crystal that is really a metal."], "caution": "Some of these results are doubtful; see the notes after them.", "structure": {"cell": {"a": 4.662, "c": 9.286}, "sites": [["Zr", "2a", 0, 0, 0], ["Ge", "2a", 0, 0, 0.3377], ["Mo", "2a", 0, 0, 0.6719], ["O", "4c", 0.1856, 0.1856, 0.4945], ["O", "4c", 0.1943, 0.1943, 0.1827], ["O", "4c", 0.2125, 0.2125, 0.8356]], "relaxed_in": "r²SCAN+U (U = 2.7 eV on Mo)", "starting_structure": "a calculated one from the Alexandria database"}, "values": {"magnetic_order": "antiferromagnetic", "kind_of_order_is_decided_in_this_method": true, "net_moment_μB_per_formula_unit": 0.0, "site_moments_μB": {"Mo": [1.12, -1.12]}, "list_of_orders": [{"order": "the ground state's order (spins opposed in all of the Mo–Mo pairs at 4.66 Å and half at 5.69 Å)", "energy_meV_per_magnetic_atom": -12.6}, {"order": "spins opposed in half of the Mo–Mo pairs at 4.66 Å and half at 5.69 Å", "energy_meV_per_magnetic_atom": -6.7}, {"order": "spins opposed in none of the Mo–Mo pairs at 4.66 Å and all at 5.69 Å", "energy_meV_per_magnetic_atom": -2.4}, {"order": "spins opposed in none of the Mo–Mo pairs at 4.66 Å and half at 5.69 Å", "energy_meV_per_magnetic_atom": -1.4}, {"order": "parallel spins", "energy_meV_per_magnetic_atom": 0}]}, "ground_state": {"method": "r²SCAN+U", "program": "dft", "energy_above_hull_meV_per_atom": 95}, "notes_on_the_results": {"notes": ["By their coarse meshes of k-points, the list's energies can be several meV off.", "Spins are opposed in all of the Mo–Mo pairs at 4.66 Å and in half at 5.69 Å. The spins form (111) layers 1.6 Å apart, two up and two down.", "This is the lowest state found from eight collinear starts. The list's distances and energies, per Mo, are from rougher runs with fewer k-points, on the structure relaxed from parallel spins. With the full k-points, and relaxed only where that promised a gain, this state lies 12.5 meV per Mo below parallel spins. Relaxing this order promised next to no gain, so its structure is the one to which the parallel start relaxed. The list leaves out the state without moments, which lies at +727.", "The electrons with a U may settle in several states, and this is the lowest that a search found in this cell."]}}